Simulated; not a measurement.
{"compound": "Os3(CO)10H2", "formula": "C10H2O10Os3", "g_per_mol": 852.8, "ligands_with_charges_guessed_from_their_bond_lengths": {"CO": "[C-]#[O+], bound by 1 C", "H": "[H-], bound by 1 H to 2 metal atoms"}, "crystal": "The start is a measured structure (Broach and Williams, 1979, Inorganic Chemistry 18 314; COD 4343641). As it's used here, it's in P-1 and is made of molecules, with 2 C10H2O10Os3 in a primitive cell.", "method": "Plane-wave PAW DFT in VASP 6.6.1, at 520 eV, without spin–orbit coupling. rev-vdW-DF2 relaxed the crystal, with its cell and in its starting symmetry unless a mode at Γ proved clearly unstable, and the free molecule. r²SCAN-D4, r²SCAN+rVV10 and, in all but the dearest crystals, PBE0-D4 are single points on those structures. The compound is taken to stay this crystal and to evaporate whole: melting, other crystal forms, the loss of a ligand and decomposition weren't calculated, so a value doesn't show that it can be sublimed. Each molecule is in a cube that keeps it over 9 Å from its images, with a dipole correction. The crystal's k-mesh is 2×2×2 for its energies, in a primitive cell of 8.5×9.1×11.7 Å. PBE0's exact exchange is cut off at 7 Å in both phases. No larger or smaller molecule was tried in the vapour. Every method shares rev-vdW-DF2's harmonic vibrations. The crystal has no thermal expansion or disorder, which overstates the entropy of sublimation and the pressure. The gas is ideal, with one conformer and any mirror image. Above its melting point the real pressure is the liquid's, which is lower. The vibrations come from finite differences, of 0.007 Å in the gas and 0.007 Å in the crystal, in a cell of 150 atoms at one k-point, with Phonopy and no dipole–dipole correction. Imaginary modes count as real, and none as under 8 cm⁻¹.", "known_errors": ["In a check against measurements, rev-vdW-DF2 met our marks for enthalpies and temperatures, but missed our mark for changes between like compounds. They're mostly halides, carbonyls, cyclopentadienyls and β-diketonates, with no amide or alkoxide. Some vibrations, single points and gases' shapes were redone after its first scores.", "On 69 measured crystals the enthalpy's mean error was 13% in rev-vdW-DF2, 13% in r²SCAN-D4, 19% in r²SCAN+rVV10 and 11% in PBE0-D4, with biases of +8%, +3%, +17% and +3%. Part of that is the measurements', as two of one compound differ by 13% on average, in the 39 that have several. In rev-vdW-DF2 the change between 92 like pairs was off by 14 kJ/mol (81% of its mean size), with the right sign in 40 of the 53 changes of 10 kJ/mol or more.", "On 29, the kelvins at which a measured pressure is reached were off by 8%, 12%, 8% and 12%, in that order of methods, and the pressures by a mean 1.0, 1.6, 1.0 and 1.7 powers of ten. For the 16 metal-organics, hypothetical packings included, log10 of the calculated pressure over the measured one averaged +1.2, +1.9, +0.1 and +2.4, and 9 M(acac)3's entropies of sublimation were 12 to 20% too high, which r²SCAN+rVV10's high enthalpies offset.", "Hypothetical packings were off by 24% in 25 enthalpies and 15% in 6 temperatures, in rev-vdW-DF2. The worst temperature, ZrBr4's, was off by -44%.", "A second DFT program, our DFT code, repeated 44 early crystals' static energies on the same structures. It differed by a mean 1.5% in r²SCAN+rVV10, but was always lower in rev-vdW-DF2: by 4 to 7% for compounds with carbon, and by up to 18% for halides.", "In small crystals, 680 eV (six tested) or finer grids (five) moved the static energies by 0.6% at most. Another 3 Å on the least vacuum and the mesh's least repeat (eleven) moved them by up to 0.3%, or 2% in SbI3. A larger cell for the vibrations moved six crystals' entropies by up to 1.6%, and their lowest optical modes by up to 7%, but in 39 whose first cell had forces of over 0.04 eV/Å it moved the entropy by up to 6%, and in 17 of those a low mode by 10 to 58%. ", "For a random 30 early molecules of over 35 atoms, a longer search of the gas's shapes, from another seed, gained at most 0.6 kJ/mol (0.3% of the static energy). "], "spin": {"net_unpaired_electrons": "0", "about": "The lowest that was found in r²SCAN, for the molecule in its starting shape. It's held in both phases, with the crystal's molecules parallel. The others may differ in a metal's own spin, and so needn't be a ladder of couplings.", "others_in_kJ_per_mol_above_it": {"2": 199, "6": 1000}}, "sublimation": [{"change": "Os3(CO)10H2, crystal → Os3(CO)10H2, gas", "static_energy_kJ_per_mol": {"rev-vdW-DF2": 104.3, "r²SCAN-D4": 107.1, "r²SCAN+rVV10": 121.6, "PBE0-D4": 112.5, "range": "17.3 kJ/mol, 16% of their mean size"}, "enthalpy_at_298_K_kJ_per_mol": {"rev-vdW-DF2": 99.4, "r²SCAN-D4": 102.1, "r²SCAN+rVV10": 116.7, "PBE0-D4": 107.5, "range": "17.3 kJ/mol, 16% of their mean size"}, "entropy_at_298_K_and_1_bar_J_per_mol_K": 249, "zero_point_change_kJ_per_mol": -4.1}], "vapour_pressure_over_the_crystal": {"°C": [0, 25, 50, 100], "log10_Pa": {"r²SCAN-D4": [-1.5, 0.1, 1.5, 3.7], "r²SCAN+rVV10": [-4.3, -2.4, -0.8, 1.7], "PBE0-D4": [-2.6, -0.8, 2.9]}, "K_at_which_it_is_133_Pa_(1_Torr)": {"rev-vdW-DF2": 327, "r²SCAN-D4": 336, "r²SCAN+rVV10": 384, "PBE0-D4": 354, "range": "57 K, 16% of their mean size"}}, "parts_of_the_first_static_energy_kJ_per_mol": {"parting_the_rigid_molecules_in_rev-vdW-DF2": 109.1, "their_relaxing_in_the_gas_in_rev-vdW-DF2": -4.8, "the_D4_term_of_r²SCAN-D4": 71.4, "the_D4_term_of_PBE0-D4": 127.4}, "in_rev-vdW-DF2": {"mean_bonds_Å": {"measured": {"Os–C": 1.923, "Os–Os": 2.814, "Os to Os (bridged, and perhaps no bond)": 2.683}, "relaxed_crystal": {"Os–C": 1.922, "Os–Os": 2.853, "Os to Os (bridged, and perhaps no bond)": 2.703}, "gas": {"Os–C": 1.924, "Os–Os": 2.843, "Os to Os (bridged, and perhaps no bond)": 2.702}}, "crystal": {"density_g_per_cm3": 3.614, "short_contacts_between_molecules_Å": {"O···C": 3.03, "O···O": 2.97, "O···H": 2.68, "Os···O": 3.77}, "lowest_optical_modes_at_Γ_cm-1": "22 27 32 43 44 45 49 50 51 57 58 63", "space_group": "P-1", "hall_symbol": "-P 1", "cell_Å_and_degrees": [8.495, 9.052, 11.714, 91.555, 99.08, 117.518], "fractional_sites": "Os 0.1040 0.3123 0.2102; Os 0.4777 0.5529 0.2490; Os 0.3889 0.2367 0.2973; O 0.1505 0.4206 0.4729; O 0.9586 0.5510 0.1198; O 0.1663 0.1998 0.9754; O 0.7295 0.0040 0.1928; O 0.4214 0.6818 0.0146; O 0.8942 0.7627 0.2990; O 0.4066 0.8172 0.3659; O 0.7388 0.2263 0.4026; O 0.2490 0.9210 0.1262; O 0.1869 0.0459 0.4848; C 0.1305 0.3795 0.3747; C 0.0133 0.4606 0.1532; C 0.1423 0.2435 0.0621; C 0.8741 0.1158 0.2005; C 0.4446 0.6351 0.1039; C 0.7385 0.6806 0.2819; C 0.4353 0.7190 0.3201; C 0.6102 0.2345 0.3613; C 0.2974 0.0367 0.1937; C 0.2599 0.1129 0.4113; H 0.4835 0.4459 0.3810; H 0.5006 0.3738 0.1896"}, "gas": {"Os3(CO)10H2": {"search": "The learned potential OrbMol-v2 relaxed 40 shaken starts, with any groups turned, and no other isomer tried. DFT relaxed the shape that it has in the crystal's start, and the potential's lowest. They ended within 0.3 kJ/mol.", "ligand_atoms_at_bonding_distance": "Os has 4 C; Os has 3 C and 2 H (×2)", "dipole_D": 1.16, "symmetry_within_0.3_Å": {"symmetry_number": 2}, "lowest_modes_cm-1": "34 34 37 52 53 60 69 70 73 76 83 84", "structure_Å": "Os 0.968 1.255 0.021; Os -0.593 -0.723 1.338; Os -0.527 -0.728 -1.363; O -1.718 2.825 -0.048; O 2.089 2.790 2.456; O 3.168 -0.946 0.080; O 2.208 2.780 -2.361; O 1.684 -1.271 3.316; O -2.406 -3.041 2.266; O -1.764 1.389 3.226; O -2.292 -3.050 -2.370; O 1.845 -1.284 -3.224; O -1.603 1.377 -3.314; C -0.712 2.249 -0.022; C 1.673 2.219 1.534; C 2.356 -0.119 0.058; C 1.746 2.213 -1.459; C 0.806 -1.060 2.588; C -1.731 -2.178 1.887; C -1.314 0.576 2.533; C -1.636 -2.186 -1.961; C 0.932 -1.070 -2.541; C -1.187 0.566 -2.596; H -1.770 -0.359 -0.043; H 0.102 -1.804 0.006"}}}, "run_times": ["r²SCAN single point on a molecule, to choose its spin, in VASP, 3 runs (25 atoms): 81 to 270 s each on 16 vCPUs (AMD EPYC, Intel Xeon).", "rev-vdW-DF2 relaxation of a crystal and its cell in VASP (50 atoms): 2,371 s on 16 vCPUs (AMD EPYC).", "rev-vdW-DF2 force constants of a crystal by finite differences in VASP, 5 runs (150 atoms): 4,287 to 5,407 s each on 16 vCPUs (AMD EPYC, Intel Xeon).", "phonons and free energies from the force constants, in Phonopy (50 atoms): 4 s on 4 vCPUs (AMD EPYC).", "single points on a crystal, up to r²SCAN+rVV10, in VASP (50 atoms): 590 s on 16 vCPUs (AMD EPYC).", "single points on a crystal, up to PBE0, in VASP (50 atoms): 4,960 s on 16 vCPUs (AMD EPYC).", "rev-vdW-DF2 single point on a molecule in its crystal's shape, in VASP (25 atoms): 221 s on 16 vCPUs (Intel Xeon).", "a search of a molecule's shapes, with the learned potential OrbMol-v2 (25 atoms): 91 s on 8 vCPUs (AMD EPYC).", "rev-vdW-DF2 relaxation of a molecule in VASP, 2 runs (25 atoms): 2,174 to 2,532 s each on 16 vCPUs (AMD EPYC).", "rev-vdW-DF2 force constants of a molecule by finite differences in VASP, 2 runs (25 atoms): 1,164 to 1,715 s each on 16 vCPUs (AMD EPYC).", "single points on a molecule, up to r²SCAN+rVV10, in VASP (25 atoms): 323 s on 16 vCPUs (AMD EPYC).", "single points on a molecule, up to PBE0, in VASP (25 atoms): 196 s on 16 vCPUs (AMD EPYC)."]}